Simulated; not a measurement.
{"formula": "HfAu2", "space_group": "I4/mmm", "property": "a calculation that gave no result", "of": "relaxed structure and ground state", "method": {"name": "r²SCAN-L", "program": "VASP 6.6.1", "in_general": "The crystal is relaxed with density functional theory in VASP, a plane-wave PAW code, using r²SCAN-L, a meta-GGA functional that takes the density's Laplacian in place of the orbitals' kinetic energy, with spin. DFT starts from a learned potential's guess (PET-MAD or PET-OMat) where that lies near the starting structure, and from the starting structure too where the guess goes far. A few collinear magnetic orders are tried wherever a moment survives, and the relaxation keeps the starting symmetry unless such an order lowers it. All this is at 0 K, for perfectly ordered crystals, without zero-point energy, spin–orbit coupling, a Hubbard U or long-range dispersion forces. VASP gives the energies, forces and stresses, and our own optimiser moves the atoms and the cell, with the stress corrected for the finite cutoff. With moments it converges badly in VASP at these settings. In our tests on 16 small magnets a tenth of its runs failed, and only four crystals had a result after four or more hours on 16 CPUs. Four elements that it doesn't take here converged in it to energies that seem too low by over 0.1 eV per atom, and a compound could do the same."}, "notes": ["Its times may leave out other runs that it had begun."], "structure": {"relaxed_in": null, "starting_structure": "a calculated one from the Materials Project", "before_relaxation": {"space_group": "I4/mmm", "cell": {"a": 3.546, "c": 8.713}, "sites": [["Hf", "2a", 0, 0, 0], ["Au", "4e", 0, 0, 0.3326]]}}, "notes_on_the_results": {"notes": ["The electrons settled in another state when the bands were calculated."]}, "run_times": {"this_calculation": ["VASP, r²SCAN-L single point, 3 runs (3 atoms, light settings): from 58 s (400 k-points) to 3.1 min (400 k-points, spin-polarised) on 4 vCPUs (AMD EPYC), summing to 5.3 min.", "The learned potential PET-OMat, finite-difference Hessian to precondition DFT's relaxation, 3 runs (3 atoms): 8 to 9 s each on 4 vCPUs, summing to 26 s.", "VASP, r²SCAN-L relaxation (3 atoms, 400 k-points, 3 steps): 4.5 min on 4 vCPUs (AMD EPYC).", "VASP, r²SCAN-L relaxation, 2 runs (3 atoms, 1,944 k-points): 2.9 min (3 steps) and 34 min (spin-polarised, 9 steps) on 16 vCPUs (Intel Xeon).", "VASP, r²SCAN-L single point with band energies, 2 runs (3 atoms, 1,944 k-points, bands at 184 k-points, spin-polarised): 7.3 to 12 min each on 16 vCPUs (Intel Xeon).", "Together these used 16 vCPU-hours."]}}